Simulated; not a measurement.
{"defect": "a vacancy of O", "passivant": "N", "place": "0.3 Å into the orthorhombic HfO₂ from interface 1, orthorhombic HfO₂(100) under amorphous SiO₂", "stack": "orthorhombic HfO₂(100) on amorphous SiO₂", "series": ["the passivants of one O vacancy (at O233, a vacancy of O) in a stack of orthorhombic HfO₂(100) on amorphous SiO₂, by the passivant", "N, at the vacancy that O233 leaves in a stack of orthorhombic HfO₂(100) on amorphous SiO₂, and in stacks of the same bonding, by the share of Zr among Hf and Zr"], "model": "The clean cell has 261 atoms and is 11.3 × 11.3 Å in the plane. It repeats 13 Å of orthorhombic HfO₂ and 13 Å of amorphous SiO₂, with no vacuum. The periodic stack has 13 Å of orthorhombic HfO₂(100), at its own lattice, and 13 Å of amorphous SiO₂, with two abrupt interfaces and no hydrogen. The crystal's longest axis is normal to the interfaces, so it is polarised along them, and not across them. The glass was melted and quenched between the crystal's faces, with springs to keep the crystal whole, on the learned potential NEP89, and then annealed on the learned potential PET-MAD, while a restraint kept the layers from polarising along the normal. This one was chosen from 8 that r²SCAN relaxed, by their energies, gaps, built-in fields and odd coordinations. r²SCAN aged it by keeping whichever of 210 local disturbances lowered it, and relaxed its atoms and its period. It is one model of many possible local structures.", "method": "Plane-wave PAW DFT in our DFT code, with waves that fade out about a cutoff of 510 eV and end at 561, the one k-point (¼, ¼, ¼) and 0.01 eV of Gaussian smearing. The meta-GGA r²SCAN and the screened hybrid HSE06 each relaxed all the atoms, at a fixed lattice. The learned potential PET-MAD, which knows no charge, relaxed 42 starts of the bare defect and 46 with the passivant, and proposed their forms. Rough neutral single points, and then the relaxed states' orbitals, suggested which charges could be stable with the Fermi level between about -0.6 and 6.9 eV on HSE06's scale below. No charge past ±4 was tried, nor past ±2 in a cell that differs from the clean one only by an O atom or an added H. This case is an exception, as its search went on to +5. r²SCAN relaxed the likeliest forms, and any that were built by rule, with the charge +2, +1, 0, −1 or −2 when bare and +5, +4, +3, +2, +1, 0, −1, −2, −3 or −4 with the passivant. In each charge that the bare defect or the passivated one held, it also relaxed any new form among the lowest two that another learned potential found from those forms and 32 or more distortions. For the bare and the passivated defect that search had two rounds, whose starts and forms are counted together, repeats included. The second had more and other distortions, and handed up to twice as many forms to r²SCAN. HSE06 relaxed the lowest of them, and further starts. Each charge's lowest state was then solved again with a free spin and a search for lower electronic states. A charge counts only if it stays at the defect, and its periodic images are removed by this study's own solution of Komsa and Pasquarello's model for layered dielectrics. The single points are only of the charges that HSE06 holds. So small a cell can't show a shallow level. A layer's band edges are calculated apart, in the same functional on a k-mesh, and lined up by the potential at its inner atoms. They are the bulk material's, and lack a thin layer's confinement, though a monolayer's are those of the lone sheet. A crystal's have r²SCAN's shift from spin–orbit coupling, which nothing else has, and a glass's lie in the tails of its bands. No energy has vibrations or temperature.", "known_errors": "Against 10 measured activation energies of H₂'s reaction with dangling bonds and of the H's loss, with zero-point terms, HSE06 was 0.35 eV off on average (16% of their size). That missed our marks, but beat predicting no change between like cases. The others' mean misses were: HISS 0.36 eV (17%), r²SCAN 0.39 eV (18%). At the Si and Ge of a channel, its barriers counted from H₂ in the gas were on average 0.33 eV too low (21%), and its energies to free an H atom 0.48 eV too high (18%). Some of the measured barriers count from H₂ dissolved in the oxide, which could move that first error by 0.1 eV (6%) either way. Those are all in Si, SiGe, SiC or SiO₂, and no other material's, passivant's or step's energy was checked. r²SCAN's anharmonic X–H stretches were on average 2.6% from 12 measured ones, some of them on free surfaces. That failed our check, as it did no better between like cases than predicting no change. Against 10 measured levels of dangling bonds at Si and SiC under SiO₂, HSE06 was 0.58 eV off on average (28% of the gap). That failed our check, as it did no better between like cases than predicting no change. On Si its +1/0 levels were on average 0.31 eV too low (28%), and its 0/−1 levels 0.13 eV too high (12%). On SiC those of a C adatom over a second-layer C, which may not be the measured centre, were 2.01 eV too high (62%). Against 46 measured levels of main-group defects in bulk crystals, placed in the middle of such stacks' channels, HSE06 gave a value for 43, and was 0.13 eV off on average (7% of the gap). That missed our marks, but beat predicting no change between like cases. Against 24 measured levels of transition metals placed likewise, HSE06 was 0.18 eV off on average (13% of the gap). That passed our check. Against 9 measured levels in insulators, which are less surely assigned, HSE06 gave a value for 7, and was 0.54 eV off on average (8% of the insulator's calculated gap), mostly too low. That missed our marks, but beat predicting no change between like cases. Against 36 measured valence offsets at insulators, HSE06 was 0.73 eV off on average (36% of their size), mostly too low. That missed our marks, but beat predicting no change between like cases. HSE06's isotropic hyperfine couplings were a median of 22% from 9 measured ones. That missed our marks, but beat predicting no change between like cases. This stack's HSE06 barrier for holes from orthorhombic HfO₂ into amorphous SiO₂, as a mean over its interfaces, is 0.52 eV (52%) under the median of 2 laboratories' measurements. A 4×4 k-mesh moved r²SCAN's formation energies of seven defects by up to 0.03 eV (about 1%) in a stack on Si that is 12 Å wide, and a Si vacancy's by 0.18 eV (about 5%) in one of 11 Å. The search for forms had one round unless the method says two, and it can miss a lower one, above all in a glass. After one round, a harder search put some charge over 0.1 eV lower in r²SCAN in 18 of 70 random defects, by 0.55 eV on average (19% of those formation energies) and up to 1.3. After two, a third round did so in 8 of 50 others, by 0.47 eV on average (23% of those formation energies) and up to 1.0. A state with fewer than two unpaired electrons had our DFT code's light search for lower electronic states, and its standard one lowered none of 180 such states. In 139 defects, VASP's r²SCAN levels on the same structures differed by 0.02 eV on average (0.8% of the first layer's HSE06 gap). In 73 cases drawn at random, a wider search from another seed found a passivated form over 0.1 eV lower in r²SCAN for 21, by up to 3.44 eV (74% of its binding energy). In 69 cases, VASP's r²SCAN binding energy on the same structures differed by 0.03 eV on average (0.5%).", "notes": ["In HSE06's charge +5, +4 and +3 the passivated vacancy has moved or spread, by the test that the bare one has. Such a charge's energies and levels include that rearrangement.", "Bare: In HSE06 these atoms have left their sites in the clean stack, by up to 1.6 Å: in charge +1, Si169. The energies and levels of such a charge include that rearrangement.", "With the passivant: In HSE06 these atoms have left their sites in the clean stack, by up to 2.6 Å: in charge +5 and +4, Si177, O225 and O244; in charge +3, +2 and +1, O225. The energies and levels of such a charge include that rearrangement."], "conventions": "Edges, levels and orbitals count from each functional's own valence edge of orthorhombic HfO₂, where that layer comes nearest to the bare defect. A built-in field makes that edge vary with depth, which moves any energy that changes the charge. A binding energy is what it takes to remove the passivant, and a reaction energy is negative where passivation gives energy off. An energy at an edge or at mid-gap has the Fermi level there in orthorhombic HfO₂, and each defect in its lowest held charge. Atoms keep their numbers in the clean stack, added ones follow those, and z runs across the layers. Each near atom is at its periodic image nearest the defect, so a bond may cross the cell's edge. An IAO charge is an atom's charge in our DFT code's intrinsic atomic orbitals.", "band_edges_eV": {"HSE06": {"orthorhombic HfO₂": {"valence": 0.0, "conduction": 6.03}, "amorphous SiO₂": {"valence": -0.56, "conduction": 6.91}}, "HISS": {"orthorhombic HfO₂": {"valence": 0.0, "conduction": 6.91}, "amorphous SiO₂": {"valence": -0.6, "conduction": 7.94}}, "TASK": {"orthorhombic HfO₂": {"valence": 0.0, "conduction": 5.81}, "amorphous SiO₂": {"valence": -0.56, "conduction": 7.94}}, "r²SCAN": {"orthorhombic HfO₂": {"valence": 0.0, "conduction": 4.89}, "amorphous SiO₂": {"valence": -0.49, "conduction": 5.87}}, "G₀W₀ from HSE06, in the bulk crystal, on HSE06's scale, with no like correction to the defect's levels": {"known_error": "G₀W₀'s edges aren't shown to be better than the hybrids'. It has no vertex terms or vibrations, its gap of Si is 1.41 eV, or 26% over the 1.12 measured at room temperature, and a start from r²SCAN made seven crystals' gaps 6 to 15% narrower.", "orthorhombic HfO₂": {"valence": -0.82, "conduction": 6.08}}}, "binding_energy_eV": {"against a free N atom": {"with both in charge +2": {"HSE06": 1.78, "HISS": 1.66, "r²SCAN": 1.81}, "with both in charge +1": {"HSE06": 4.25, "HISS": 4.24, "r²SCAN": 4.09}, "with both in charge 0": {"HSE06": 5.08, "HISS": 5.23, "r²SCAN": 5.25}, "with both in charge −1": {"HSE06": 7.95, "HISS": 8.09, "r²SCAN": 7.98}, "at the valence edge": {"HSE06": 8.47, "HISS": 9.88, "r²SCAN": 6.01}, "at mid-gap": {"HSE06": 4.41, "HISS": 3.8, "r²SCAN": 5.24}, "at the conduction edge": {"HSE06": 7.05, "HISS": 7.05, "r²SCAN": 7.44}}}, "reaction_energy_at_mid-gap_eV": {"exchanging atoms with N₂ molecules": {"HSE06": 0.49, "HISS": 0.89}, "from NH₃, giving off 3/2 H₂": {"HSE06": 1.6, "HISS": 2.11}}, "effect on the gap of orthorhombic HfO₂": {"bare, it has a deep level in the gap; with the passivant, it has a deep level in the gap, though the search didn't reach charge +7, which may be lower": ["HSE06", "HISS", "TASK", "r²SCAN"]}, "lowest_held_charges_as_the_Fermi_level_rises_through_that_gap": {"bare": {"HSE06": ["+2", "0", "−1", "−2"], "HISS": ["+2", "0", "−1", "−2"], "TASK": ["+2", "0", "−2"], "r²SCAN": ["+2", "0", "−1", "−2"]}, "passivated": {"HSE06": ["+5", "−1"], "HISS": ["+5", "+3", "0", "−1"], "TASK": ["+5", "−1"], "r²SCAN": ["+5", "0", "−1"]}}, "charge_transition_levels_eV": {"bare": {"+2/+1, which are never the lowest together in HSE06": {"HSE06": 4.68, "HISS": 5.34, "TASK": 4.38, "r²SCAN": 3.72}, "+2/0": {"HSE06": 3.77, "HISS": 4.46, "TASK": 3.38, "r²SCAN": 2.94}, "+1/0, which are never the lowest together in HSE06": {"HSE06": 2.86, "HISS": 3.57, "TASK": 2.38, "r²SCAN": 2.17}, "0/−1": {"HSE06": 5.04, "HISS": 5.74, "TASK": 4.66, "r²SCAN": 4.18}, "−1/−2": {"HSE06": 5.13, "HISS": 5.87, "TASK": 4.61, "r²SCAN": 4.34}}, "passivated": {"+5/+4, which are never the lowest together in HSE06": {"HSE06": 2.31, "HISS": 2.73, "TASK": 1.93, "r²SCAN": 1.54}, "+5/0": {"HSE06": 2.19, "HISS": 2.71, "TASK": 1.49, "r²SCAN": 1.33}, "+5/−1": {"HSE06": 2.18, "HISS": 2.74, "TASK": 1.48, "r²SCAN": 1.35}, "+4/+3, which are never the lowest together in HSE06": {"HSE06": 2.2, "HISS": 2.68, "TASK": 1.09, "r²SCAN": 1.21}, "+3/+2, which are never the lowest together in HSE06": {"HSE06": 2.18, "HISS": 2.81, "TASK": 2.01, "r²SCAN": 1.45}, "+2/+1, which are never the lowest together in HSE06": {"HSE06": 2.2, "HISS": 2.76, "TASK": 1.63, "r²SCAN": 1.44}, "+1/0, which are never the lowest together in HSE06": {"HSE06": 2.03, "HISS": 2.58, "TASK": 0.78, "r²SCAN": 1.01}, "0/−1, which are never the lowest together in HSE06": {"HSE06": 2.18, "HISS": 2.88, "TASK": 1.43, "r²SCAN": 1.45}}}, "agreement_of_the_functionals": {"spread_of_the_binding_energy_at_mid-gap": "1.44 eV, or 33% of HSE06's binding energy", "all_give_the_reaction_with_the_elements_one_sign": false}, "bare_at_mid-gap_in_HSE06": [{"charge": "+2", "net_spin_moment_mu_B": 0, "atoms": [{"atom": "Si169", "bonds_angstrom": {"O254": 1.568, "O214": 1.615, "O135": 1.621, "O242": 1.695}, "bond_angles_degrees": [99.1, 102.6, 103.3, 109.1, 110.6, 128.2], "iao_charge": 1.76, "iao_charge_in_the_clean_stack": 1.78}, {"atom": "Hf46", "bonds_angstrom": {"O243": 1.918, "O121": 2.0, "O225": 2.026, "O117": 2.029, "O98": 2.252, "O103": 2.535}, "iao_charge": 1.54, "iao_charge_in_the_clean_stack": 1.56}, {"atom": "Hf44", "bonds_angstrom": {"O97": 1.979, "O250": 1.992, "O126": 2.047, "O103": 2.096, "O119": 2.212, "O242": 2.496}, "iao_charge": 1.6, "iao_charge_in_the_clean_stack": 1.58}, {"atom": "Hf45", "bonds_angstrom": {"O137": 1.911, "O127": 2.049, "O100": 2.062, "O134": 2.096, "O117": 2.1, "O101": 2.214}, "iao_charge": 1.51, "iao_charge_in_the_clean_stack": 1.51}, {"atom": "O225", "bonds_angstrom": {"Si177": 1.637, "Hf46": 2.026}, "bond_angles_degrees": [120.9], "iao_charge": -0.87, "iao_charge_in_the_clean_stack": -0.85}, {"atom": "Hf50", "bonds_angstrom": {"O127": 1.945, "O119": 1.994, "O196": 2.023, "O105": 2.094, "O214": 2.165, "O242": 2.645, "O92": 2.703}, "iao_charge": 1.58, "iao_charge_in_the_clean_stack": 1.58}, {"atom": "O135", "bonds_angstrom": {"Si169": 1.621, "Si159": 1.664}, "bond_angles_degrees": [124.4], "iao_charge": -0.9, "iao_charge_in_the_clean_stack": -0.88}], "distances_across_the_defect_angstrom": {"Si169–Hf44": 3.73, "Hf46–Hf44": 4.01, "Si169–Hf46": 4.52}, "new_bonds_angstrom": {"Hf50–O92": 2.7, "O135–Si169": 1.62}, "broken_bonds_angstrom": {"Hf45–O225": 2.94, "Hf50–O135": 2.98}, "largest_move_of_a_host_atom_angstrom": {"within 5 Å": 1.04, "beyond": 0.33}, "localised_orbitals": [{"eV": 5.7, "spin": "both", "filling": 0.0, "share_on_the_near_atoms": 0.44, "largest_shares": {"Hf44": 0.19, "Hf46": 0.06, "O103": 0.04, "Hf39": 0.04}}], "included_correction_for_periodic_images_eV": 0.14}], "passivated_in_HSE06": [{"charge": "+5", "net_spin_moment_mu_B": 0, "atoms": [{"atom": "N262", "bonds_angstrom": {"O244": 1.199, "O225": 1.254, "Hf46": 2.312}, "bond_angles_degrees": [117.7, 118.7, 122.8], "iao_charge": 0.32}, {"atom": "Hf26", "bonds_angstrom": {"O59": 1.999, "O65": 2.006, "O63": 2.116, "O51": 2.156, "O75": 2.169, "O79": 2.238}, "iao_charge": 1.58, "iao_charge_in_the_clean_stack": 1.56}, {"atom": "O83", "bonds_angstrom": {"Hf37": 2.046, "Hf35": 2.129, "Hf46": 2.245}, "bond_angles_degrees": [91.3, 103.8, 137.9], "iao_charge": -0.79, "iao_charge_in_the_clean_stack": -0.8}, {"atom": "Hf45", "bonds_angstrom": {"O137": 1.982, "O127": 2.019, "O100": 2.047, "O117": 2.089, "O134": 2.102, "O101": 2.218}, "iao_charge": 1.57, "iao_charge_in_the_clean_stack": 1.51}, {"atom": "O225", "bonds_angstrom": {"N262": 1.254, "Hf44": 2.18}, "bond_angles_degrees": [126.6], "iao_charge": -0.39, "iao_charge_in_the_clean_stack": -0.85}, {"atom": "Hf46", "bonds_angstrom": {"O121": 1.951, "O117": 2.024, "O98": 2.107, "O103": 2.125, "O83": 2.245, "N262": 2.312, "O243": 2.461}, "iao_charge": 1.49, "iao_charge_in_the_clean_stack": 1.56}, {"atom": "Si176", "bonds_angstrom": {"O256": 1.594, "O229": 1.599, "O138": 1.631, "O137": 1.693}, "bond_angles_degrees": [95.4, 100.4, 101.6, 115.9, 115.9, 128.0], "iao_charge": 1.81, "iao_charge_in_the_clean_stack": 1.82}, {"atom": "O244", "bonds_angstrom": {"N262": 1.199}, "iao_charge": -0.27, "iao_charge_in_the_clean_stack": -0.93}], "new_bonds_angstrom": {"Hf44–O225": 2.18, "Hf46–O83": 2.24, "Hf46–N262": 2.31, "Hf49–O106": 2.4, "O135–Si169": 1.64, "O137–Si176": 1.69, "Si177–O199": 1.7, "Si177–O243": 1.63, "O225–N262": 1.25, "O244–N262": 1.2}, "broken_bonds_angstrom": {"Hf26–O83": 2.85, "Hf45–O225": 4.16, "Hf46–O225": 3.11, "Si176–O244": 3.02, "Si177–O225": 4.48, "Si177–O244": 2.52}, "largest_move_of_a_host_atom_angstrom": {"within 5 Å": 2.43, "beyond": 0.57}, "localised_orbitals": [{"eV": 3.51, "spin": "both", "filling": 0.0, "share_on_the_near_atoms": 0.96, "largest_shares": {"N262": 0.38, "O244": 0.26, "O225": 0.15, "Hf46": 0.06}}], "included_correction_for_periodic_images_eV": 0.86}, {"charge": "+4", "net_spin_moment_mu_B": 1, "atoms": [{"atom": "N262", "bonds_angstrom": {"O225": 1.274, "O244": 1.343, "Hf46": 2.177}, "bond_angles_degrees": [112.3, 122.7, 124.8], "iao_charge": 0.11}, {"atom": "Hf45", "bonds_angstrom": {"O127": 2.01, "O137": 2.016, "O100": 2.029, "O117": 2.09, "O134": 2.105, "O101": 2.198}, "iao_charge": 1.57, "iao_charge_in_the_clean_stack": 1.51}, {"atom": "O225", "bonds_angstrom": {"N262": 1.274, "Hf44": 2.142}, "bond_angles_degrees": [125.8], "iao_charge": -0.4, "iao_charge_in_the_clean_stack": -0.85}, {"atom": "Hf46", "bonds_angstrom": {"O121": 1.952, "O117": 2.027, "O103": 2.123, "O98": 2.128, "N262": 2.177, "O243": 2.251, "O83": 2.448}, "iao_charge": 1.47, "iao_charge_in_the_clean_stack": 1.56}, {"atom": "Si176", "bonds_angstrom": {"O229": 1.595, "O256": 1.597, "O138": 1.627, "O137": 1.708}, "bond_angles_degrees": [93.8, 100.0, 101.3, 116.1, 116.8, 129.2], "iao_charge": 1.81, "iao_charge_in_the_clean_stack": 1.82}, {"atom": "O244", "bonds_angstrom": {"N262": 1.343, "Si177": 1.69}, "bond_angles_degrees": [115.6], "iao_charge": -0.49, "iao_charge_in_the_clean_stack": -0.93}, {"atom": "Si177", "bonds_angstrom": {"O232": 1.575, "O243": 1.631, "O134": 1.643, "O244": 1.69}, "bond_angles_degrees": [99.8, 102.8, 103.5, 104.8, 119.8, 122.6], "iao_charge": 1.79, "iao_charge_in_the_clean_stack": 1.78}], "new_bonds_angstrom": {"Hf44–O225": 2.14, "Hf46–O83": 2.45, "Hf46–N262": 2.18, "Hf49–O106": 2.47, "Hf50–O92": 2.74, "O135–Si169": 1.64, "O137–Si176": 1.71, "Si177–O243": 1.63, "O225–N262": 1.27, "O244–N262": 1.34}, "broken_bonds_angstrom": {"Hf45–O225": 4.09, "Hf46–O225": 3.06, "Si176–O244": 3.14, "Si177–O225": 3.72}, "largest_move_of_a_host_atom_angstrom": {"within 5 Å": 2.45, "beyond": 0.64}, "hirshfeld_spins": {"N262": 0.47, "O225": 0.25, "O244": 0.15}, "hyperfine_couplings_MHz": [{"atom": "O225", "isotope": "O-17", "isotropic": -27.4, "principal_values": [-117.2, 16.4, 18.6]}, {"atom": "N262", "isotope": "N-14", "isotropic": 31.8, "principal_values": [-1.4, -0.2, 97.0]}, {"atom": "O244", "isotope": "O-17", "isotropic": -17.3, "principal_values": [-71.3, 8.9, 10.5]}, {"atom": "Hf46", "isotope": "Hf-177", "isotropic": -23.5, "principal_values": [-25.8, -24.9, -19.8]}], "localised_orbitals": [{"eV": 0.95, "spin": "up", "filling": 1.0, "share_on_the_near_atoms": 0.96, "largest_shares": {"N262": 0.41, "O225": 0.26, "O244": 0.18}}, {"eV": 3.88, "spin": "down", "filling": 0.0, "share_on_the_near_atoms": 0.93, "largest_shares": {"N262": 0.37, "O225": 0.18, "O244": 0.12, "Hf46": 0.11}}], "included_correction_for_periodic_images_eV": 0.55}, {"charge": "+3", "net_spin_moment_mu_B": 2, "atoms": [{"atom": "N262", "bonds_angstrom": {"O225": 1.215, "Hf46": 2.134}, "bond_angles_degrees": [143.5], "iao_charge": -0.1}, {"atom": "O225", "bonds_angstrom": {"N262": 1.215, "Hf44": 2.224}, "bond_angles_degrees": [110.4], "iao_charge": -0.23, "iao_charge_in_the_clean_stack": -0.85}, {"atom": "Hf45", "bonds_angstrom": {"O137": 1.897, "O127": 2.032, "O100": 2.066, "O117": 2.088, "O134": 2.111, "O101": 2.209}, "iao_charge": 1.52, "iao_charge_in_the_clean_stack": 1.51}, {"atom": "Hf46", "bonds_angstrom": {"O121": 1.958, "O117": 2.012, "O243": 2.022, "N262": 2.134, "O103": 2.195, "O98": 2.229}, "iao_charge": 1.49, "iao_charge_in_the_clean_stack": 1.56}, {"atom": "Si177", "bonds_angstrom": {"O232": 1.589, "O244": 1.639, "O134": 1.654, "O243": 1.657}, "bond_angles_degrees": [96.1, 99.1, 107.9, 111.3, 119.9, 122.5], "iao_charge": 1.78, "iao_charge_in_the_clean_stack": 1.78}], "new_bonds_angstrom": {"Hf44–O225": 2.22, "Hf46–N262": 2.13, "Hf48–O250": 2.47, "O135–Si169": 1.63, "Si177–O243": 1.66, "O225–N262": 1.22}, "broken_bonds_angstrom": {"Hf45–O225": 4.47, "Hf46–O225": 3.19, "Si177–O225": 3.96}, "largest_move_of_a_host_atom_angstrom": {"within 5 Å": 2.65, "beyond": 0.8}, "hirshfeld_spins": {"N262": 1.07, "O225": 0.6}, "hyperfine_couplings_MHz": [{"atom": "O225", "isotope": "O-17", "isotropic": -37.0, "principal_values": [-72.8, -57.0, 18.8]}, {"atom": "N262", "isotope": "N-14", "isotropic": 28.9, "principal_values": [-4.2, 41.9, 49.0]}, {"atom": "Hf46", "isotope": "Hf-177", "isotropic": 23.0, "principal_values": [18.4, 23.5, 27.1]}, {"atom": "Hf44", "isotope": "Hf-177", "isotropic": 16.5, "principal_values": [14.4, 14.9, 20.1]}], "localised_orbitals": [{"eV": 0.26, "spin": "up", "filling": 1.0, "share_on_the_near_atoms": 0.94, "largest_shares": {"N262": 0.49, "O225": 0.32}}, {"eV": 0.6, "spin": "up", "filling": 1.0, "share_on_the_near_atoms": 0.95, "largest_shares": {"N262": 0.48, "O225": 0.33}}, {"eV": 4.04, "spin": "down", "filling": 0.0, "share_on_the_near_atoms": 0.94, "largest_shares": {"N262": 0.42, "O225": 0.23, "Hf46": 0.14}}, {"eV": 4.31, "spin": "down", "filling": 0.0, "share_on_the_near_atoms": 0.93, "largest_shares": {"N262": 0.47, "O225": 0.23, "Hf46": 0.1}}], "included_correction_for_periodic_images_eV": 0.37}, {"charge": "+2", "net_spin_moment_mu_B": 1, "atoms": [{"atom": "N262", "bonds_angstrom": {"O225": 1.332, "Si169": 1.859, "Hf46": 2.12}, "bond_angles_degrees": [78.8, 126.4, 148.0], "iao_charge": -0.34}, {"atom": "O225", "bonds_angstrom": {"N262": 1.332, "Hf44": 2.201}, "bond_angles_degrees": [102.6], "iao_charge": -0.38, "iao_charge_in_the_clean_stack": -0.85}, {"atom": "Hf42", "bonds_angstrom": {"O106": 2.014, "O130": 2.088, "O118": 2.095, "O98": 2.159, "O132": 2.169, "O197": 2.241}, "iao_charge": 1.64, "iao_charge_in_the_clean_stack": 1.59}, {"atom": "O243", "bonds_angstrom": {"Si177": 1.633, "Hf46": 1.986}, "bond_angles_degrees": [132.0], "iao_charge": -0.84, "iao_charge_in_the_clean_stack": -0.71}, {"atom": "Hf45", "bonds_angstrom": {"O137": 1.906, "O127": 2.04, "O100": 2.061, "O117": 2.071, "O134": 2.115, "O101": 2.215}, "iao_charge": 1.51, "iao_charge_in_the_clean_stack": 1.51}, {"atom": "Si177", "bonds_angstrom": {"O232": 1.591, "O244": 1.626, "O243": 1.633, "O134": 1.651}, "bond_angles_degrees": [97.2, 100.8, 108.4, 112.5, 116.8, 120.7], "iao_charge": 1.78, "iao_charge_in_the_clean_stack": 1.78}], "new_bonds_angstrom": {"Hf44–O225": 2.2, "Hf46–N262": 2.12, "Hf48–O250": 2.72, "O135–Si169": 1.82, "Si169–N262": 1.86, "Si177–O243": 1.63, "O225–N262": 1.33}, "broken_bonds_angstrom": {"Hf42–O243": 3.01, "Hf45–O225": 3.91, "Si177–O225": 3.5}, "largest_move_of_a_host_atom_angstrom": {"within 5 Å": 2.1, "beyond": 0.77}, "hirshfeld_spins": {"N262": 0.56, "O225": 0.27}, "hyperfine_couplings_MHz": [{"atom": "O225", "isotope": "O-17", "isotropic": -35.8, "principal_values": [-134.6, 11.2, 16.0]}, {"atom": "N262", "isotope": "N-14", "isotropic": 30.7, "principal_values": [-5.0, -3.2, 100.4]}, {"atom": "O214", "isotope": "O-17", "isotropic": -12.0, "principal_values": [-22.2, -6.9, -6.8]}, {"atom": "Hf46", "isotope": "Hf-177", "isotropic": -13.1, "principal_values": [-14.9, -14.4, -10.2]}], "localised_orbitals": [{"eV": -0.11, "spin": "up", "filling": 1.0, "share_on_the_near_atoms": 0.7, "largest_shares": {"N262": 0.29, "O225": 0.22}}, {"eV": 0.18, "spin": "down", "filling": 1.0, "share_on_the_near_atoms": 0.91, "largest_shares": {"N262": 0.37, "O225": 0.28, "Hf46": 0.06}}, {"eV": 0.49, "spin": "up", "filling": 1.0, "share_on_the_near_atoms": 0.94, "largest_shares": {"N262": 0.47, "O225": 0.29}}, {"eV": 3.92, "spin": "down", "filling": 0.0, "share_on_the_near_atoms": 0.95, "largest_shares": {"N262": 0.48, "O225": 0.23}}], "included_correction_for_periodic_images_eV": 0.16}, {"charge": "+1", "net_spin_moment_mu_B": 0, "atoms": [{"atom": "N262", "bonds_angstrom": {"O225": 1.417, "Si169": 1.666, "Hf46": 2.052, "Hf44": 2.205}, "bond_angles_degrees": [67.8, 77.8, 105.3, 105.6, 132.7, 143.4], "iao_charge": -0.61}, {"atom": "Hf42", "bonds_angstrom": {"O106": 2.012, "O118": 2.079, "O130": 2.105, "O132": 2.141, "O98": 2.186, "O197": 2.288}, "iao_charge": 1.65, "iao_charge_in_the_clean_stack": 1.59}, {"atom": "O243", "bonds_angstrom": {"Si177": 1.634, "Hf46": 1.991}, "bond_angles_degrees": [130.5], "iao_charge": -0.85, "iao_charge_in_the_clean_stack": -0.71}, {"atom": "Hf45", "bonds_angstrom": {"O137": 1.914, "O127": 2.027, "O100": 2.059, "O117": 2.095, "O134": 2.104, "O101": 2.237}, "iao_charge": 1.53, "iao_charge_in_the_clean_stack": 1.51}, {"atom": "O225", "bonds_angstrom": {"N262": 1.417, "Hf44": 2.123, "Hf46": 2.235}, "bond_angles_degrees": [63.9, 74.0, 101.8], "iao_charge": -0.47, "iao_charge_in_the_clean_stack": -0.85}, {"atom": "Si177", "bonds_angstrom": {"O232": 1.6, "O244": 1.625, "O243": 1.634, "O134": 1.655}, "bond_angles_degrees": [98.2, 100.3, 107.0, 110.4, 120.5, 120.7], "iao_charge": 1.78, "iao_charge_in_the_clean_stack": 1.78}], "new_bonds_angstrom": {"Hf44–O225": 2.12, "Hf44–N262": 2.2, "Hf46–N262": 2.05, "Si169–N262": 1.67, "Si177–O243": 1.63, "O225–N262": 1.42}, "broken_bonds_angstrom": {"Hf42–O243": 3.08, "Hf45–O225": 3.6, "Si177–O225": 3.25}, "largest_move_of_a_host_atom_angstrom": {"within 5 Å": 1.83, "beyond": 0.5}, "localised_orbitals": [{"eV": 0.06, "spin": "both", "filling": 1.0, "share_on_the_near_atoms": 0.8, "largest_shares": {"O225": 0.29, "N262": 0.28, "O229": 0.06, "Hf46": 0.06}}, {"eV": 0.71, "spin": "both", "filling": 1.0, "share_on_the_near_atoms": 0.94, "largest_shares": {"N262": 0.35, "O225": 0.33, "O126": 0.07, "Hf44": 0.06}}], "included_correction_for_periodic_images_eV": 0.03}, {"charge": "0", "net_spin_moment_mu_B": 1, "atoms": [{"atom": "N262", "bonds_angstrom": {"Si169": 1.691, "Hf46": 2.156, "Hf44": 2.235}, "bond_angles_degrees": [100.2, 118.4, 132.7], "iao_charge": -0.73}], "new_bonds_angstrom": {"Hf44–N262": 2.23, "Hf46–N262": 2.16, "Si169–N262": 1.69}, "largest_move_of_a_host_atom_angstrom": {"within 5 Å": 0.1, "beyond": 0.04}, "hirshfeld_spins": {"N262": 0.72}, "hyperfine_couplings_MHz": [{"atom": "N262", "isotope": "N-14", "isotropic": 27.7, "principal_values": [-11.2, -10.3, 104.6]}, {"atom": "O225", "isotope": "O-17", "isotropic": -25.4, "principal_values": [-38.1, -19.1, -18.9]}, {"atom": "Si169", "isotope": "Si-29", "isotropic": 34.2, "principal_values": [32.1, 34.7, 35.8]}, {"atom": "O103", "isotope": "O-17", "isotropic": -13.1, "principal_values": [-24.9, -7.4, -7.1]}], "localised_orbitals": [{"eV": 3.19, "spin": "down", "filling": 0.0, "share_on_the_near_atoms": 0.96, "largest_shares": {"N262": 0.67}}], "included_correction_for_periodic_images_eV": 0.0}, {"charge": "−1", "net_spin_moment_mu_B": 0, "atoms": [{"atom": "N262", "bonds_angstrom": {"Si169": 1.624, "Hf46": 2.046, "Hf44": 2.064}, "bond_angles_degrees": [102.1, 114.8, 128.4], "iao_charge": -1.02}], "new_bonds_angstrom": {"Hf44–N262": 2.06, "Hf46–N262": 2.05, "Si169–N262": 1.62}, "largest_move_of_a_host_atom_angstrom": {"within 5 Å": 0.18, "beyond": 0.05}, "localised_orbitals": [{"eV": 1.32, "spin": "both", "filling": 1.0, "share_on_the_near_atoms": 0.93, "largest_shares": {"N262": 0.6}}], "included_correction_for_periodic_images_eV": 0.05, "near_atoms_angstrom": {"N262": [0.1, -0.04, 0.09], "Si169": [0.07, 1.4, 0.84], "Hf46": [-1.44, -1.01, -0.86], "Hf44": [1.85, 0.08, -1.0], "O103": [0.38, -0.25, -2.5], "O242": [1.68, 1.91, 0.68], "O214": [-0.67, 2.55, -0.05], "O225": [-0.57, -2.56, 0.33], "O254": [-0.42, 1.37, 2.35], "O121": [-2.39, 0.73, -1.46], "O126": [1.97, -1.96, -1.47], "O119": [1.35, 2.08, -1.97], "O250": [3.26, -0.44, 0.36], "O117": [-0.88, -2.42, -2.23], "O243": [-3.08, -1.69, -0.03], "O235": [0.16, -1.11, 3.4], "Si162": [-0.43, 0.37, 3.61]}}], "higher_forms_with_the_passivant": {"charge +4": {"r²SCAN": [{"eV_higher": 0.32, "net_spin_moment_mu_B": 1, "new_bonds_angstrom": {"Hf44–O225": 2.32, "Hf48–O250": 2.5, "O135–Si169": 1.64, "Si177–O243": 1.64, "O225–N262": 1.18}, "broken_bonds_angstrom": {"Hf42–O243": 3.52, "Hf45–O225": 4.18, "Hf46–O225": 3.12, "Si177–O225": 3.56}}, {"eV_higher": 0.49, "net_spin_moment_mu_B": 1, "new_bonds_angstrom": {"Hf44–N262": 2.36, "Hf46–N262": 2.68, "Hf48–O250": 2.64, "O135–Si169": 1.63, "Si177–O243": 1.64, "O225–N262": 1.14}, "broken_bonds_angstrom": {"Hf42–O243": 3.42, "Hf45–O225": 4.42, "Hf46–O225": 3.69, "Si177–O225": 3.5}}, {"eV_higher": 0.53, "net_spin_moment_mu_B": 1, "new_bonds_angstrom": {"Hf44–N262": 2.43, "Hf48–O250": 2.43, "O135–Si169": 1.63, "Si177–O243": 1.65, "O225–N262": 1.16}, "broken_bonds_angstrom": {"Hf42–O243": 2.99, "Hf45–O225": 3.97, "Si177–O225": 3.02}}, {"eV_higher": 0.6, "net_spin_moment_mu_B": 1, "new_bonds_angstrom": {"Hf44–O225": 2.43, "Hf46–N262": 2.49, "Hf48–O250": 2.51, "O135–Si169": 1.63, "Si177–O243": 1.65, "O225–N262": 1.15}, "broken_bonds_angstrom": {"Hf45–O225": 4.43, "Hf46–O225": 3.39, "Si177–O225": 3.88}}]}, "charge +3": {"HSE06": [{"eV_higher": 0.07, "net_spin_moment_mu_B": 2, "new_bonds_angstrom": {"Hf44–N262": 2.22, "Hf48–O250": 2.52, "O135–Si169": 1.63, "Si177–O243": 1.67, "O225–N262": 1.23}, "broken_bonds_angstrom": {"Hf45–O225": 4.12, "Si177–O225": 2.99}}], "r²SCAN": [{"eV_higher": 0.06, "net_spin_moment_mu_B": 2, "new_bonds_angstrom": {"Hf44–N262": 2.22, "Hf48–O250": 2.53, "O135–Si169": 1.64, "Si177–O243": 1.67, "O225–N262": 1.24}, "broken_bonds_angstrom": {"Hf45–O225": 4.13, "Si177–O225": 2.98}}, {"eV_higher": 0.8, "net_spin_moment_mu_B": 0, "new_bonds_angstrom": {"Hf44–O225": 2.36, "Hf46–N262": 2.27, "Hf48–O250": 2.68, "O135–Si169": 1.75, "Si169–N262": 1.94, "Si177–O243": 1.64, "O225–N262": 1.24}, "broken_bonds_angstrom": {"Hf42–O243": 3.05, "Hf45–O225": 3.99, "Si177–O225": 3.48}}, {"eV_higher": 0.96, "net_spin_moment_mu_B": 0, "new_bonds_angstrom": {"Hf44–O225": 2.23, "Hf46–N262": 2.21, "Hf48–O250": 2.54, "O135–Si169": 1.64, "Si177–O243": 1.66, "O225–N262": 1.23}, "broken_bonds_angstrom": {"Hf45–O225": 4.44, "Hf46–O225": 3.06, "Si177–O225": 3.89}}, {"eV_higher": 1.2, "net_spin_moment_mu_B": 2, "new_bonds_angstrom": {"Hf44–N262": 2.64, "O135–Si169": 1.64, "O225–N262": 1.31}, "broken_bonds_angstrom": {"Hf45–O225": 3.39}}, {"eV_higher": 2.12, "net_spin_moment_mu_B": 0, "new_bonds_angstrom": {"Hf44–N262": 2.48, "O135–Si169": 1.64, "O225–N262": 1.27}, "broken_bonds_angstrom": {"Hf45–O225": 3.28}}]}, "charge +2": {"HSE06": [{"eV_higher": 0.17, "net_spin_moment_mu_B": 1, "new_bonds_angstrom": {"Hf44–N262": 2.2, "Hf48–O250": 2.52, "O135–Si169": 1.82, "Si169–N262": 1.84, "Si177–O243": 1.66, "O225–N262": 1.3}, "broken_bonds_angstrom": {"Hf45–O225": 4.2, "Si177–O225": 3.03}}], "r²SCAN": [{"eV_higher": 0.2, "net_spin_moment_mu_B": 1, "new_bonds_angstrom": {"Hf44–N262": 2.21, "Hf48–O250": 2.55, "O135–Si169": 1.82, "Si169–N262": 1.85, "Si177–O243": 1.67, "O225–N262": 1.32}, "broken_bonds_angstrom": {"Hf45–O225": 4.2, "Si177–O225": 3.01}}, {"eV_higher": 0.26, "net_spin_moment_mu_B": 1, "new_bonds_angstrom": {"Hf44–O225": 2.15, "Hf44–N262": 2.19, "Hf46–N262": 2.01, "Hf48–O250": 2.34, "O135–Si169": 1.64, "Si177–O243": 1.65, "O225–N262": 1.28}, "broken_bonds_angstrom": {"Hf45–O225": 4.55, "Hf46–O225": 3.26, "Si177–O225": 4.02}}, {"eV_higher": 0.97, "net_spin_moment_mu_B": 1, "new_bonds_angstrom": {"Hf44–N262": 2.43, "Hf46–N262": 2.18, "O135–Si169": 1.65, "O225–N262": 1.42}}, {"eV_higher": 1.1, "net_spin_moment_mu_B": 1, "new_bonds_angstrom": {"Hf44–N262": 2.36, "Hf46–N262": 2.22, "O135–Si169": 1.64, "O225–N262": 1.39}, "broken_bonds_angstrom": {"Hf45–O225": 3.54}}, {"eV_higher": 1.55, "net_spin_moment_mu_B": 1, "new_bonds_angstrom": {"Hf46–N262": 2.2, "Hf49–O250": 2.53, "Si169–N262": 1.83, "O225–N262": 1.33}, "broken_bonds_angstrom": {"Hf45–O225": 4.0, "Hf46–O225": 2.97}}]}, "charge +1": {"HSE06": [{"eV_higher": 0.12, "net_spin_moment_mu_B": 0, "new_bonds_angstrom": {"Hf44–O225": 2.09, "Hf44–N262": 2.19, "Hf46–N262": 2.05, "O135–Si169": 1.89, "Si169–N262": 1.78, "Si177–O243": 1.63, "O225–N262": 1.45}, "broken_bonds_angstrom": {"Hf42–O243": 3.09, "Hf45–O225": 3.77, "Si177–O225": 3.35}}], "r²SCAN": [{"eV_higher": 0.12, "net_spin_moment_mu_B": 0, "new_bonds_angstrom": {"Hf44–O225": 2.1, "Hf44–N262": 2.2, "Hf46–N262": 2.05, "O135–Si169": 1.9, "Si169–N262": 1.78, "Si177–O243": 1.63, "O225–N262": 1.48}, "broken_bonds_angstrom": {"Hf42–O243": 3.07, "Hf45–O225": 3.76, "Si177–O225": 3.34}}, {"eV_higher": 0.42, "net_spin_moment_mu_B": 0, "new_bonds_angstrom": {"Hf44–N262": 2.13, "Hf46–N262": 2.2, "O103–N262": 1.5, "Si169–N262": 1.75}}, {"eV_higher": 0.58, "net_spin_moment_mu_B": 0, "new_bonds_angstrom": {"Hf44–N262": 2.43, "Hf46–N262": 2.15, "Si169–N262": 1.73, "O225–N262": 1.5}, "broken_bonds_angstrom": {"Hf45–O225": 3.17}}, {"eV_higher": 1.01, "net_spin_moment_mu_B": 0, "new_bonds_angstrom": {"Hf44–N262": 2.16, "Hf46–N262": 2.09, "O135–Si169": 1.65, "O225–N262": 1.54}}]}}, "charges_tried_and_not_held_with_the_passivant": {"r²SCAN": {"−2": "an electron lay in the stack's own empty states, wholly or in part", "−3": "an electron lay in the stack's own empty states, wholly or in part", "−4": "an electron lay in the stack's own empty states, wholly or in part"}}, "run_times": ["r²SCAN relaxation in our DFT code (261 atoms): 95 s on 16 vCPUs (AMD EPYC).", "search of the defect's forms with the learned potential PET-MAD, 4 runs (260 to 261 atoms): 200 to 339 s each on 16 vCPUs (AMD EPYC, Intel Xeon).", "r²SCAN single point with a search for lower states in our DFT code (261 atoms): 261 s on 16 vCPUs (AMD EPYC).", "r²SCAN rough single points on the proposed forms in our DFT code, 6 runs (260 to 261 atoms): 63 to 397 s each on 16 vCPUs (AMD EPYC, AMD EPYC 9755, Intel Xeon).", "r²SCAN relaxation in our DFT code, 81 runs (260 to 261 atoms): 13 to 58 s each on one H100.", "relaxations with a learned potential, and not DFT, 21 runs (260 to 261 atoms): 4 to 29 s each on one shared H100.", "r²SCAN single point with a search for lower states in our DFT code, 14 runs (260 to 261 atoms): 17 to 36 s each on one H100.", "HSE06 relaxation in our DFT code (261 atoms): 481 s on 32 vCPUs (AMD EPYC).", "HSE06 single point with a search for lower states in our DFT code (261 atoms): 63 s on one H200.", "HSE06 relaxation in our DFT code, 16 runs (260 to 261 atoms): 21 to 44 s each on one H100.", "HSE06 single point with a search for lower states in our DFT code, 12 runs (260 to 261 atoms): 53 to 150 s each on one H100.", "HISS single point with a search for lower states in our DFT code, 12 runs (260 to 261 atoms): 67 to 176 s each on one H100.", "HISS single point with a search for lower states in our DFT code (261 atoms): 75 s on one H200.", "TASK single point with a search for lower states in our DFT code, 12 runs (260 to 261 atoms): 18 to 33 s each on one H100.", "TASK single point with a search for lower states in our DFT code (261 atoms): 414 s on 16 vCPUs (AMD EPYC)."]}